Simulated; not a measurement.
{"formula": "CrCo5P", "space_group": "P4/mmm", "property": "relaxed structure and formation energy", "method": {"name": "r²SCAN", "program": "dft", "known_error": "On magnetic metals in our tests, it missed measured formation enthalpies by 0.08 eV per atom and volumes by 2% on average. Its competing phases and elements may have used any of our builds. Put on one zero, their energies agreed within 0.13 meV per atom in nine of ten, but about one magnetic run in fifty ended in another state."}, "notes": ["A learned potential took the relaxation's first steps, and DFT finished it. No distortion of lower symmetry was looked for, except any that an order of spins or orbitals brings, so the crystal may be unstable against one.", "The hull is built from a list of measured and predicted phases of these elements, in the same method. Most of those were relaxed by a learned potential and then loosely by DFT, which in a few left the potential's cell as it was.", "In our tests the cohesive energies of 22 transition metals missed by 0.4 eV per atom on average, and a compound carries its elements' errors in proportion.", "The states at the Fermi level are averaged over about 0.1 eV.", "A label such as Co1 counts that element's sites, in the structure's order.", "Our list of phases has no other structure of this formula, so none was compared.", "r²SCAN puts the magnetic metals Cr, Fe and Co too low in energy beside many of their compounds, so one that has been made can seem unstable, most of all where that element is among its competing phases. In our tests, the formation energies of CoSb, Co₂P, Zr₂Co, HfCo₂, FeGe, FeSi and Cr₃Si lay about 0.1 to 0.2 eV per atom above measured ones, but those of Pt's alloys with Cr or Fe (CrPt₃, FePt, FePt₃ and Fe₃Pt) lay about as far below.", "r²SCAN can give a metal moments that are too large, or that the real one lacks, and can choose the wrong order."], "caution": "Some of these results are doubtful; see the notes after them.", "values": {"formation_energy_eV_per_atom": -0.012, "energy_above_hull_meV_per_atom": 226, "cohesive_energy_eV_per_atom": 4.37, "band_gap_eV": 0.0, "states_at_fermi_level_per_eV_per_atom": 0.74, "unenhanced_sommerfeld_coefficient_mJ_per_K2_per_mol_of_atoms": 1.74, "density_g_per_cm3": 8.14, "volume_Å3_per_atom": 11.0, "magnetic_order": "ferrimagnetic", "kind_of_order_is_decided_in_this_method": false, "net_moment_μB_per_formula_unit": 1.86, "dimensions_of_bonding": 3, "is_polar": false, "nearest_neighbours_Å": {"Co–P": 2.22, "Co–Co": 2.46, "Cr–Co": 2.46}, "neighbours": {"Cr": "12 Co (8 at 2.46 and 4 at 2.54 Å) [cuboctahedron]", "Co1": "8 Co at 2.46 Å and 4 Cr at 2.54 Å [cuboctahedron]", "Co2": "2 P at 2.22 Å (108° apart), 2 Cr at 2.46 Å and 7 Co (2 at 2.46, 4 at 2.54 and 1 at 2.60 Å)", "P": "8 Co at 2.22 Å [PCo₈ cube]"}, "shortest_distances_of_other_pairs_Å": {"Cr–Cr": 3.59}, "lowest_mixture_of_other_formulas": [{"formula": "Co", "share_of_atoms": 0.571}, {"formula": "CrCoP", "space_group": "Pnma", "share_of_atoms": 0.429, "formation_energy_eV_per_atom": -0.555, "structure_is_from": "the Materials Project"}], "energy_above_that_mixture_meV_per_atom": 226}, "structure": {"cell": {"a": 3.589, "c": 5.978}, "sites": [["Cr", "1a", 0, 0, 0], ["Co", "1c", 0.5, 0.5, 0], ["Co", "4i", 0, 0.5, 0.2822], ["P", "1d", 0.5, 0.5, 0.5]], "relaxed_in": "r²SCAN", "before_relaxation": {"source": "a calculated one from the Alexandria database", "space_group": "P4/mmm", "cell": {"a": 3.577, "c": 6.031}, "sites": [["Cr", "1a", 0, 0, 0], ["Co", "1c", 0.5, 0.5, 0], ["Co", "4i", 0, 0.5, 0.2792], ["P", "1d", 0.5, 0.5, 0.5]]}}, "notes_on_the_results": {"notes": ["The formation energy is relative to antiferromagnetic bcc Cr, ferromagnetic fcc Co (lower in r²SCAN than its usual form) and black P (measured enthalpies usually start from red P or else from white P, which lies higher).", "The magnetic order is undecided, since the lowest states are too close to rank with confidence."]}, "run_times": {"relaxation_and_ground_state": ["The learned potential PET-OMat, first guess at the structure, which DFT may not use (7 atoms): 7 s on 4 vCPUs (AMD EPYC).", "r²SCAN single point (7 atoms, 128 k-points, spin-polarised): 1.9 min on 4 vCPUs (AMD EPYC).", "r²SCAN relaxation, 4 runs (spin-polarised): from 15 s (7 atoms, 486 k-points, 7 steps) to 87 s (14 atoms, 256 k-points, 10 steps) on 16 vCPUs (AMD EPYC), summing to 3.4 min.", "r²SCAN single point, 21 runs: from 8 s (7 atoms, 576 k-points, light settings) to 52 s (7 atoms, 576 k-points, spin-polarised, light settings) on 4 vCPUs (AMD EPYC), summing to 8.4 min.", "r²SCAN single point, 5 runs (14 atoms, spin-polarised): from 13 s (288 k-points, light settings) to 21 s (588 k-points) on 16 vCPUs (AMD EPYC), summing to 78 s.", "r²SCAN single point with band energies (7 atoms, 1,176 k-points, bands at 260 k-points, spin-polarised): 19 s on 16 vCPUs (AMD EPYC).", "Together these used 2.0 vCPU-hours."]}}